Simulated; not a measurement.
{"formula": "CsK2InO3", "space_group": "C2/m", "property": "refractive index and optical absorption", "method": {"name": "r²SCAN by independent particles, moved to HSE06's gap, without excitons, local fields, phonons or spin–orbit coupling", "program": "dft", "known_error": "In our tests on 54 crystals with direct gaps over 1.2 eV, it missed the refractive index measured below the gap by 3% on average, while Abbe numbers were about a quarter too high, and absorption near the edge was often only half the measured."}, "notes": ["The onsets share the error of HSE06's gap. In our tests on 31 oxides and halides of Zn, Cd, Ga, In, Ge, Sn or Sb, HSE06's gap was nearly always narrower than the measured one, by 0.55 eV on average.", "The remaining notes are on the crystal's structure and ground state.", "The gap in r²SCAN is typically 20 to 30% too narrow, by our tests."], "values": {"refractive_index_at_long_wavelengths": 1.74, "electronic_permittivity": 3.04, "refractive_index_at_589_nm": 1.79, "refractive_index_at_589_nm_by_polarisation": {"at 40° from c": 1.75, "along b": 1.8, "at 49° from a": 1.81}, "birefringence_at_long_wavelengths": 0.051, "birefringence_at_589_nm": 0.059, "abbe_number": 22, "onset_of_direct_absorption_at_1_per_μm_eV": 3.73, "onset_above_band_gap_eV": 0.18, "onset_of_direct_absorption_at_10_per_μm_eV": 4.3, "direct_absorption_at_589_nm_per_μm": 0, "efficiency_of_an_ideal_solar_cell_0.5_μm_thick_by_direct_absorption_percent": 0.5}, "structure": {"cell": {"a": 7.341, "b": 12.133, "c": 6.945, "beta": 99.05}, "sites": [["Cs", "4g", 0, 0.1907, 0], ["K", "4h", 0, 0.2514, 0.5], ["K", "4i", 0.3763, 0, 0.1527], ["In", "4i", 0.1878, 0, 0.6346], ["O", "4i", 0.0953, 0, 0.3296], ["O", "8j", 0.1774, 0.3624, 0.2515]], "relaxed_in": "r²SCAN", "starting_structure": "a calculated one, made by putting other elements into a structure from the Materials Project or the Crystallography Open Database and relaxing it with the learned potential PET-OMat"}, "ground_state": {"method": "r²SCAN", "program": "dft", "energy_above_hull_meV_per_atom": 25, "magnetic_order": "none"}, "notes_on_the_results": {"notes": ["Every transition is moved up by 0.94 eV, which makes the least direct gap 3.61 eV, as in HSE06. The band gap in HSE06 is 3.55 eV, and without phonons nothing is absorbed between the two.", "The transition across r²SCAN's least direct gap, at Γ, is forbidden or nearly so: its Kane energy 2|p|²/m is under 0.01 eV. The first transition at that point whose mean Kane energy is 1 eV or more lies 0.10 eV higher.", "Some polarisation reaches 1 per μm at 3.69 eV, and at 3.90 eV all of them do, a spread of 0.21 eV. The first polarisation lies along b and the last at 30° from c, 90° apart.", "Up to 11 eV, the mean ε₂, smoothed by 0.1 eV, has peaks of 2.1 at 4.9 eV, 2.2 at 6.6 eV, 2.2 at 7.3 eV and 2.4 at 8.3 eV."]}, "run_times": {"this_property": ["HSE06 single point with band energies (14 atoms, 36 k-points, bands at 5 k-points): 18 s on 16 vCPUs (AMD EPYC).", "r²SCAN single point with independent-particle optics (14 atoms, 60 k-points, 30-point k-mesh for the optics, 116 bands, k·p interpolation between the k-points): 58 s on 4 vCPUs (Intel Xeon).", "r²SCAN single point with independent-particle optics (14 atoms, 60 k-points, 1 k-point for the optics, 27 empty bands): 26 s on 4 vCPUs (Intel Xeon).", "Together these used 10 vCPU-minutes."]}}